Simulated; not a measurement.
{"material": "amorphous Zr₈₄Ti₁₆ oxide", "family": "amorphous high-κ oxides", "design": {"base": "Zr", "second": "Ti", "second_percent": 16, "third": null, "third_percent": 0, "fourth": null, "fourth_percent": 0, "nitrogen": 0}, "nominal_atomic_percent": {"O": 66.67, "Ti": 5.33, "Zr": 28.0}, "method": "The learned potential PET-MAD-S 1.6 cooled 6 melts of about 100 atoms (starting temperature 3600 to 4000 K) at 78 to 250 K/ps, with its pressure corrected to DFT's, to 45% of their starting temperature, and then to 300 K in a few ps. r²SCAN+rVV10 then relaxed each glass's atoms and volume at 0 K. Springs kept the hot anions from pairing. So fast a quench leaves more disorder than a real glass has, and the composition may really crystallise or unmix. VASP then calculated the cells in r²SCAN+rVV10 at one k-point, without spin. A cell counts as relaxed if no force is over 0.15 eV/Å. A learned potential proposes how the ions follow a strain or a field, and directions in which it slides are pinned. That can leave one cell's modulus a fifth too high. The moduli are Voigt's averages, an upper bound. Neighbours are counted within 1.32 times the cation's usual distance to its three nearest anions, and their means are over the cations. The mean bond length averages each kind of bond's median. The formation energy is from the elements' crystals and molecules, whose runs had their own cutoff and k-meshes, with no correction. The electrons' responses are plain r²SCAN's. The spectrum is of independent electrons on a finer mesh, with the empty bands raised by HSE06's shift. Tauc's line is fitted where α is 30,000 to 200,000 per cm, and no gap is given where it ends well below the cells' lowest transitions. The index is at 633 nm, from ε∞ in a finite field, with that spectrum's dispersion.", "check_against_measurements": {"summary": "Against measurements on dense films and bulk glasses of oxides and oxynitrides, this method's mean error, and its root-mean-square error in a change, were: density 1% low and 5% (45 cases); Young's modulus 18% low and 21% (29 cases); index 1% high and 3% (34 cases); dielectric constant κ 3% low and 37% (76 cases); Tauc gap 13% low and 23% (31 cases, and 1 with no value). Over amorphous materials of all sorts, they were 1% high and 2% for 50 bond lengths, and 1% high and 13% for 53 coordination numbers. No formation energy or thermal conductivity was compared.", "properties": {"density": {"bar": "met", "least_change_taken_as_resolved": "12%"}, "Young's modulus": {"bar": "missed, with an error in a change of 21% (23% among films), against a bar of 11% and 64% for predicting no change", "least_change_taken_as_resolved": "26%"}, "refractive index": {"bar": "missed, with an error in a change of 4.1% among films, against a bar of 3.5% and 19% for predicting no change", "least_change_taken_as_resolved": "7%"}, "dielectric constant κ": {"bar": "missed, with an error in a change of 37% (45% among films), against a bar of 15% and 90% for predicting no change", "least_change_taken_as_resolved": "57%"}, "Tauc gap": {"bar": "missed, with an error in a change of 23%, against a bar of 9% and 39% for predicting no change", "least_change_taken_as_resolved": "26%"}, "mean bond length": {"bar": "missed, with an error in a change of 2.7% among films, against a bar of 2% and 22% for predicting no change", "least_change_taken_as_resolved": "4%"}, "mean coordination number": {"bar": "missed, with an error in a change of 13% (15% among films), against a bar of 10% and 69% for predicting no change", "least_change_taken_as_resolved": "17%"}}}, "known_limit": "In the comparison with measurements, five of nine films with much La or Zr had a calculated κ of 1.6 to 1.8 times the measured one, though two of LaLuO₃ had a third too little. So a rise in κ that comes from adding either may not be real.", "density_g_per_cm3": {"mean": 5.261, "standard_error": 0.06, "cells": 6}, "youngs_modulus_gpa": {"mean": 132.136, "standard_error": 5.41, "cells": 6}, "refractive_index": {"mean": 2.227, "standard_error": 0.016, "cells": 4}, "static_dielectric_constant": {"mean": 24.721, "standard_error": 1.033, "cells": 4}, "tauc_gap_ev": {"mean": 4.327, "standard_error": 0.094, "cells": 4}, "mean_coordination": {"mean": 6.425, "standard_error": 0.07, "cells": 6}, "mean_bond_length_angstrom": {"mean": 2.106, "standard_error": 0.002, "cells": 6}, "formation_energy_ev_per_atom": {"mean": -3.602, "standard_error": 0.009, "cells": 6}, "reuss_lower_bound_on_youngs_modulus_gpa": 114.954, "neighbours": {"O": {"Ti": {"number": 0.448, "median_distance_angstrom": 1.939}, "Zr": {"number": 2.765, "median_distance_angstrom": 2.133}}, "Ti": {"O": {"number": 5.594, "median_distance_angstrom": 1.939}}, "Zr": {"O": {"number": 6.583, "median_distance_angstrom": 2.133}}}, "spectrum": {"note": "Near and below the gap it includes the defect states that so fast a quench leaves.", "photon_energy_ev": [3.3, 3.8, 4.3, 4.8, 5.3, 5.8, 6.3, 6.8, 7.3], "epsilon_2": [0.0, 0.0, 0.003, 0.262, 1.023, 1.955, 3.229, 4.614, 5.651]}, "notes_on_the_results": {"remarks": ["2 of the 6 melts showed Bragg peaks at first, and ended amorphous only when cooled again, faster.", "HSE06's highest filled and lowest empty levels at Γ, which may be a defect's, lie 4.42, 4.34, 4.47, 4.68 eV apart in the cells. It puts the six levels on each side of the gap 1.21 eV further apart, on average, than r²SCAN does.", "Tauc's line is fitted to the cells' mean r²SCAN spectrum of independent electrons, raised by that much, where α is 30,000 to 200,000 cm⁻¹. α first reaches 10,000 cm⁻¹ at 4.65 eV and 100,000 cm⁻¹ at 5.30 eV.", "The cells' own indices are 2.264, 2.202, 2.197, 2.245, and those cells' mean density is 5.280 g/cm³."]}, "run_times": ["melt and quench on the learned potential PET-MAD-S 1.6 (with VASP's single points, to correct its pressure), 6 runs (99 to 102 atoms): 6,944 to 9,724 s each on 4 vCPUs (AMD EPYC).", "r²SCAN+rVV10 relaxation in VASP, 6 runs (99 to 102 atoms): 445 to 1,026 s each on 16 vCPUs (AMD EPYC, Intel Xeon).", "r²SCAN response to a field in VASP, 4 runs (99 to 102 atoms): 1,269 to 2,412 s each on 16 vCPUs (AMD EPYC, Intel Xeon).", "r²SCAN+rVV10 force constants in VASP, 4 runs (99 to 102 atoms): 513 to 1,324 s each on 16 vCPUs (AMD EPYC, Intel Xeon).", "r²SCAN+rVV10 elastic constants in VASP, 6 runs (99 to 102 atoms): 853 to 1,473 s each on 16 vCPUs (AMD EPYC, Intel Xeon).", "HSE06 levels in VASP, 4 runs (99 to 102 atoms): 296 to 353 s each on 16 vCPUs (AMD EPYC).", "r²SCAN optical spectrum in VASP, 4 runs (99 to 102 atoms): 637 to 1,588 s each on 16 vCPUs (AMD EPYC, Intel Xeon)."]}